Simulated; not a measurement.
{"formula": "Ti2VMo5", "space_group": "I4/mmm", "property": "electric field gradients and quadrupole couplings", "method": {"name": "r²SCAN", "program": "dft", "known_error": "In our tests on 74 crystals, 83 quadrupole couplings of various elements lay typically 10% from the measured ones, and within 25% four times in five, though small ones can be far off."}, "caution": "Some of these results are doubtful; see the notes after them.", "values": {"sites": null}, "structure": {"cell": {"a": 6.252, "c": 6.244}, "sites": [["Ti", "4c", 0, 0.5, 0], ["V", "2a", 0, 0, 0], ["Mo", "2b", 0, 0, 0.5], ["Mo", "8f", 0.25, 0.25, 0.25]], "relaxed_in": "r²SCAN", "starting_structure": "a calculated one from the Alexandria database"}, "ground_state": {"method": "r²SCAN", "program": "dft", "energy_above_hull_meV_per_atom": 69, "magnetic_order": "none"}, "notes_on_the_results": {"notes": ["The gradients are for atoms at rest. Vzz is the tensor's principal value of largest size, in 10²¹ V/m², and η its asymmetry. C_Q is the size of eQVzz/h, for ⁵¹V, which has spin 7/2 and Q = −52 mb (Stone, IAEA, INDC(NDS)-0833, 2021). A site's number counts its element's sites in the structure's order. None is given as a value, since a gradient at V didn't settle.", "The gradient at V didn't settle, since its Vzz of about −0.12 changes by 0.08 on a coarser mesh of k-points.", "Vzz at other sites: Ti +0.10, Mo1 −0.29, Mo2 −3.43. Vzz at Mo1 is unsure, since it changes much with the k-points.", "At another element's site that isn't called unsure, a coarser mesh of k-points may change the gradient by up to a quarter, or by 0.04 × 10²¹ V/m² where it is small."]}, "run_times": {"this_property": ["r²SCAN single point with electric field gradients (8 atoms, 15×15×15 k-mesh): 11 s on 16 vCPUs (AMD EPYC).", "r²SCAN single point with electric field gradients (8 atoms, 1,536 k-points): 30 s on 4 vCPUs (Intel Xeon).", "Together these used 4.9 vCPU-minutes."]}}